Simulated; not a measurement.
{"formula": "FrBa2Ni2F9", "space_group": "R3m", "property": "effective masses", "method": {"name": "r²SCAN+U without spin–orbit coupling or phonons, as the bare bands' conductivity masses, averaged over each edge's carriers at 300 K", "program": "The DFT code and BoltzTraP2 26.3.1"}, "notes": ["A carrier's mass is the harmonic mean over directions.", "The distance to the next band is the least at one k-point, among the states within 0.1 eV of the edge.", "A density-of-states mass is that of one band with both spins which would hold as many carriers.", "Spin–orbit coupling on its heavy atoms can change the masses markedly.", "The moments are held in their order, which a real crystal may have lost at 300 K. Another order, even of nearly the same energy, can halve or double a heavy mass.", "Values are capped at 50 mₑ. A heavier mass is only rough, and the interpolation's noise can make it far too light.", "These masses can depend strongly on the U, and with the same U two codes differed by a quarter in one of our tests. Real carriers in such a crystal may hop as small polarons, which are left out.", "Coordinates of k are in the reciprocal axes of the conventional cell.", "The remaining notes are on the crystal's structure and ground state.", "Nearly all the compounds of Fr from which the hull is built are copies of like elements' compounds, so a missing competing phase is likelier than usual.", "In our tests on five chlorides and bromides, the gap in r²SCAN with a U was up to 1.5 eV too narrow. We have tested no fluoride, whose gap may be several eV too narrow.", "With spin–orbit coupling a gap in r²SCAN+U is usually too narrow, so it needn't be nearer the real one than the gap without.", "r²SCAN+U can choose the wrong magnetic order, or give one to a crystal that really has none."], "caution": "Some of these results are doubtful; see the notes after them.", "structure": {"cell": {"a": 5.893, "c": 21.36}, "sites": [["Fr", "3a", 0, 0, 0], ["Ba", "3a", 0, 0, 0.2147], ["Ba", "3a", 0, 0, 0.4209], ["Ni", "3a", 0, 0, 0.6047], ["Ni", "3a", 0, 0, 0.8269], ["F", "9b", 0.1585, 0.8415, 0.5435], ["F", "9b", 0.1641, 0.8359, 0.3166], ["F", "9b", 0.1657, 0.8343, 0.7809]], "relaxed_in": "r²SCAN+U (U = 2.4 eV on Ni)", "starting_structure": "a guess, made by putting other elements into another crystal's structure, with its cell estimated from like compounds, by learned potentials and a fit to DFT's volumes"}, "values": {"electron_mass_mₑ": 12, "electron_masses_by_direction_mₑ": {"in the ab plane": 8.4, "along c": "over 50"}, "electron_density_of_states_mass_mₑ": 12, "effective_density_of_conduction_states_at_300_K_per_cm3": 1e+21, "conduction_bottom_at": "zone-boundary point k = (0.5, 0, 0.5)", "distance_to_the_next_conduction_band_of_its_spin_eV": 0.04, "distance_to_the_conduction_bottom_of_the_other_spin_eV": 0.06, "hole_mass_mₑ": 5.2, "hole_masses_by_direction_mₑ": {"in the ab plane": 4.3, "along c": 8.5}, "hole_density_of_states_mass_mₑ": 4.9, "effective_density_of_valence_states_at_300_K_per_cm3": 2.8e+20, "valence_top_at": "zone-boundary point k = (0, 0, 1.5)", "distance_to_the_next_valence_band_of_its_spin_eV": 0.0, "distance_to_the_valence_top_of_the_other_spin_eV": 0.19}, "ground_state": {"method": "r²SCAN+U", "program": "dft", "energy_above_hull_meV_per_atom": 30, "magnetic_order": "ferrimagnetic"}, "notes_on_the_results": {"notes": ["Electrons, whose edge lies at the zone-boundary point k = (0.5, 0, 0.5): 8.38 mₑ in the ab plane and 170 along c, with a harmonic mean of 12.3. Their density-of-states mass, that of one band with both spins which would hold as many carriers as all their valleys do, is 11.8 mₑ. At the edge's own wavevector, the next band of its spin lies 0.19 eV higher. Among the states within 0.1 eV of the edge, that vertical distance falls to about 0.04 eV. The other spin's edge lies about 0.06 eV higher.", "Two bands of one spin meet at the valence top, to within 5 meV.", "The remaining notes are on the crystal's structure and ground state.", "Its opposed Ni moments are equal, as in an antiferromagnet, and it counts as ferrimagnetic only because no symmetry relates their sites."], "on_the_method": {"known_error": "We have no test on magnets or on bands as narrow as its electrons' and holes', whose masses depend strongly on the functional and the U, and whose real carriers often hop as small polarons."}}, "run_times": {"this_property": ["r²SCAN+U single point with band energies, 5 runs (14 atoms, 196 k-points, spin-polarised): from 31 s (bands at 32 k-points) to 1.9 min (bands at 320 k-points) on 16 vCPUs, summing to 5.7 min.", "BoltzTraP2, band interpolation and Boltzmann transport (14 atoms, 14 bands, 242 irreducible k-points): 9 s on 4 vCPUs (AMD EPYC).", "Together these used 91 vCPU-minutes."]}}